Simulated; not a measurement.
{"formula": "Fr3Lu(PO4)2", "space_group": "P-3m1", "property": "point defect", "of": {"defect": "Ca on Lu's site"}, "method": {"name": "HSE06 supercell at one k-point, with the atoms held where r²SCAN left them after a search in PBEsol, and corrected for its size", "program": "VASP 6.6.1, with our DFT code for the band gap and the permittivities, and pydefect 0.10.1 for the correction", "known_error": "Only two deep acceptors' levels were checked, which were 0.06 and 0.13 eV deeper than measured; it binds localised holes less deeply than our study in r²SCAN, by up to 2 eV in the widest gaps."}, "notes": ["Charges from +1 to −1 were calculated, in a supercell of 56 atoms whose images lie 10.5 Å apart. There, at one mean-value k-point, away from Γ, VASP relaxed eight defect structures with PBEsol, and then, with r²SCAN, the best at each charge that the defect held. A relaxation stops, often at its first step in the second functional, once it is predicted to gain under 4 meV more in the first or 8 meV in the second, and that gain is counted. One that runs out of steps may have up to 50 meV left. The size correction (after Kumagai and Oba) uses a static permittivity of 9.5 to 11.4 by axis.", "Only the nearest neighbours are listed, so longer bonds may be left out.", "The remaining notes are on the crystal's structure and ground state.", "Nearly all the compounds of Fr from which the hull is built are copies of like elements' compounds, so a missing competing phase is likelier than usual.", "The gap in r²SCAN is typically 20 to 30% too narrow, by our tests."], "caution": "Some of these results are doubtful; see the notes after them.", "values": {"host_band_gap_eV": 6.08, "stable_charges": [0, -1], "further_charges_may_be_stable": true, "transition_levels": [{"charges": "0/-1", "above_valence_band_eV": 0.61, "below_conduction_band_eV": 5.47}]}, "structure": {"cell": {"a": 5.768, "c": 8.76}, "sites": [["Fr", "1a", 0, 0, 0], ["Fr", "2d", "1/3", "2/3", 0.2264], ["Lu", "1b", 0, 0, 0.5], ["P", "2d", "1/3", "2/3", 0.6967], ["O", "2d", "1/3", "2/3", 0.8714], ["O", "6i", 0.1865, 0.8135, 0.6382]], "relaxed_in": "r²SCAN", "starting_structure": "a guess, made by putting other elements into a known structure and scaling its cell"}, "ground_state": {"method": "r²SCAN", "program": "our DFT code", "energy_above_hull_meV_per_atom": 0, "magnetic_order": "none"}, "notes_on_the_results": {"notes": ["VASP then ran HSE06 on two of the defect's structures and on the perfect cell, with the atoms held. Those are the states that were stable in r²SCAN or might become so, and the hybrid hasn't tested any other charge. The valence-band top is the perfect cell's highest level, moved by r²SCAN's step from its k-point to the true top, and the gap of 6.1 eV is HSE06's by our DFT code. These values leave out spin–orbit coupling, which hardly changes the ground state's gap.", "As the Fermi level rises through the gap, the defect's charge goes from 0 to −1. (0/−1) lies 0.61 eV above the valence-band top and 5.47 eV below the conduction-band bottom. No positive state was found to be stable in the gap (but no starting structure put a second hole into the first one's distortion).", "Counting from the valence-band top, the study from r²SCAN's energies, in the same gap, has (0/−1) at 1.42 eV. That study's energy at a charge of 0 isn't plain r²SCAN's, whose self-interaction tends to spread a carrier. The trapped hole's energy is taken from its orbital, as calculated in the same structure without that carrier.", "At a charge of −1, it has 6 O at 2.34 Å, where Lu had 6 O at 2.22 Å. At a charge of 0, with one unpaired electron and 87% of the atoms' spin on two O, it has 6 O at 2.28 to 2.44 Å, where Lu had 6 O at 2.22 Å.", "With self-interaction taken out, the study in r²SCAN traps a hole 1.42 eV from the valence-band top, at a charge of 0. Methods can differ by half an eV or more on such a carrier, even on one structure.", "HSE06 often makes so wide a gap too narrow, by a few tenths of an eV or, in the widest, by over 2 eV, so levels may lie further from one edge or both than is given, and one just inside the true gap may be missed."]}, "run_times": {"this_property": ["Our DFT code, r²SCAN single point (14 atoms, 48 k-points): 12 s on 4 vCPUs (Intel Xeon).", "Our DFT code, HSE06 single point with band energies (14 atoms, 36 k-points, bands at 2 k-points): 2.6 min on 16 vCPUs (Intel Xeon).", "Our DFT code, r²SCAN single point with band energies (14 atoms, 100 k-points, bands at 4 k-points): 16 s on 4 vCPUs (Intel Xeon).", "Our DFT code, r²SCAN DFPT Γ-point phonons, permittivity and Born charges with their ground state (14 atoms, 48 k-points, 4×4×4 k-mesh for the field's response in a reduced basis): 3.2 min on 16 vCPUs (AMD EPYC).", "pydefect, finite-size charge corrections, 12 runs: 2 to 3 s each on 4 vCPUs, summing to 25 s.", "Its runs, timed or not, include those on the perfect crystal, and the semilocal search for the defect's structures."]}}